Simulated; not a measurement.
{"material": "amorphous Ti₄₉Zr₃₇Hf₁₄ oxide", "family": "amorphous high-κ oxides", "design": {"base": "Ti", "second": "Hf", "second_percent": 14, "third": "Zr", "third_percent": 37, "fourth": null, "fourth_percent": 0, "nitrogen": 0}, "nominal_atomic_percent": {"Hf": 4.67, "O": 66.67, "Ti": 16.33, "Zr": 12.33}, "method": "One cell of this glass, which learned potentials quenched from the melt and DFT then relaxed. One cell's values scatter about the glass's. Springs kept the hot anions from pairing. So fast a quench leaves more disorder than a real glass has, and the composition may really crystallise or unmix. VASP then calculated the cells in r²SCAN+rVV10 at one k-point, without spin. A cell counts as relaxed if no force is over 0.15 eV/Å. A learned potential proposes how the ions follow a strain or a field, and directions in which it slides are pinned. That can leave one cell's modulus a fifth too high. The moduli are Voigt's averages, an upper bound. Neighbours are counted within 1.32 times the cation's usual distance to its three nearest anions, and their means are over the cations. The mean bond length averages each kind of bond's median. The formation energy is from the elements' crystals and molecules, whose runs had their own cutoff and k-meshes, with no correction. The electrons' responses are plain r²SCAN's. The spectrum is of independent electrons on a finer mesh, with the empty bands raised by HSE06's shift. Tauc's line is fitted where α is 30,000 to 200,000 per cm, and no gap is given where it ends well below the cells' lowest transitions. The index is at 633 nm, from ε∞ in a finite field, with that spectrum's dispersion.", "check_against_measurements": {"summary": "Against measurements on dense films and bulk glasses of oxides and oxynitrides, this method's mean error, and its root-mean-square error in a change, were: density 1% low and 5% (45 cases); Young's modulus 18% low and 21% (29 cases); index 1% high and 3% (34 cases); dielectric constant κ 3% low and 37% (76 cases); Tauc gap 13% low and 23% (31 cases, and 1 with no value). Over amorphous materials of all sorts, they were 1% high and 2% for 50 bond lengths, and 1% high and 13% for 53 coordination numbers. No formation energy or thermal conductivity was compared.", "properties": {"density": {"bar": "met", "least_change_taken_as_resolved": "12%"}, "Young's modulus": {"bar": "missed, with an error in a change of 21% (23% among films), against a bar of 11% and 64% for predicting no change", "least_change_taken_as_resolved": "26%"}, "refractive index": {"bar": "missed, with an error in a change of 4.1% among films, against a bar of 3.5% and 19% for predicting no change", "least_change_taken_as_resolved": "7%"}, "dielectric constant κ": {"bar": "missed, with an error in a change of 37% (45% among films), against a bar of 15% and 90% for predicting no change", "least_change_taken_as_resolved": "57%"}, "Tauc gap": {"bar": "missed, with an error in a change of 23%, against a bar of 9% and 39% for predicting no change", "least_change_taken_as_resolved": "26%"}, "mean bond length": {"bar": "missed, with an error in a change of 2.7% among films, against a bar of 2% and 22% for predicting no change", "least_change_taken_as_resolved": "4%"}, "mean coordination number": {"bar": "missed, with an error in a change of 13% (15% among films), against a bar of 10% and 69% for predicting no change", "least_change_taken_as_resolved": "17%"}}}, "known_limit": "In the comparison with measurements, five of nine films with much La or Zr had a calculated κ of 1.6 to 1.8 times the measured one, though two of LaLuO₃ had a third too little. So a rise in κ that comes from adding either may not be real.", "atoms_in_the_cell": {"Hf": 4, "O": 68, "Ti": 17, "Zr": 13}, "density_g_per_cm3": 5.247, "youngs_modulus_gpa": 103.55, "mean_coordination": 6.059, "mean_bond_length_angstrom": 2.038, "formation_energy_ev_per_atom": -3.481, "bulk_modulus_gpa": 85.266, "shear_modulus_gpa": 39.901, "failures": [], "structure_from_the_learned_potential": {"cubic_cell_side_angstrom": 10.643, "positions_angstrom": {"Hf": [[0.664, 9.0, 1.336], [5.847, 6.78, 7.352], [0.312, 8.329, 4.423], [8.131, 0.216, 0.088]], "O": [[1.986, 3.497, 1.733], [0.747, 3.096, 4.498], [3.702, 10.291, 6.84], [3.596, 3.299, 9.031], [8.968, 4.398, 3.908], [5.06, 6.397, 1.169], [3.757, 10.466, 3.725], [6.218, 4.871, 7.299], [0.486, 7.767, 10.527], [6.6, 1.997, 3.52], [7.459, 10.203, 1.812], [0.951, 5.78, 1.603], [10.044, 3.007, 1.563], [1.385, 1.195, 2.594], [7.952, 7.996, 0.562], [1.232, 1.97, 9.821], [3.174, 5.622, 10.328], [6.805, 9.917, 9.385], [2.898, 7.621, 1.061], [2.381, 4.974, 3.865], [9.338, 7.734, 5.592], [4.687, 6.997, 5.634], [8.662, 3.811, 8.88], [5.79, 8.474, 3.297], [3.023, 5.121, 6.371], [3.828, 6.847, 3.346], [1.437, 10.448, 8.161], [2.054, 7.853, 5.605], [1.986, 10.356, 0.608], [6.933, 1.819, 0.391], [7.808, 9.632, 4.377], [7.12, 4.226, 1.913], [1.558, 3.333, 7.407], [9.325, 6.746, 9.243], [3.35, 8.831, 9.32], [7.443, 6.738, 2.807], [9.542, 5.317, 6.628], [3.822, 2.474, 3.913], [1.738, 8.703, 3.026], [10.073, 0.006, 1.04], [2.059, 1.295, 5.627], [9.475, 1.38, 3.981], [4.471, 3.676, 1.594], [5.831, 0.65, 5.761], [6.454, 4.305, 10.167], [9.019, 5.35, 0.673], [5.479, 4.886, 4.03], [4.047, 1.349, 0.878], [8.315, 10.352, 6.803], [9.75, 8.564, 2.732], [10.238, 1.473, 7.35], [6.298, 2.034, 8.427], [0.685, 4.715, 9.528], [0.078, 8.64, 7.333], [6.042, 8.859, 6.873], [9.256, 9.742, 9.276], [7.113, 6.731, 5.393], [4.756, 9.288, 0.794], [3.955, 6.712, 8.256], [3.984, 2.327, 6.546], [7.948, 7.571, 7.61], [9.41, 1.8, 10.152], [6.175, 7.166, 9.512], [1.238, 6.662, 7.943], [0.243, 10.152, 5.144], [4.231, 0.769, 9.089], [7.836, 2.714, 6.216], [10.628, 6.214, 4.159]], "Ti": [[5.878, 6.704, 3.992], [10.599, 6.03, 10.608], [10.094, 10.346, 7.744], [0.386, 1.589, 0.811], [0.56, 1.136, 4.316], [8.931, 5.815, 4.957], [4.137, 7.272, 10.231], [7.787, 8.74, 2.709], [9.962, 6.866, 7.548], [7.223, 3.456, 7.7], [5.833, 3.51, 2.945], [3.058, 6.423, 5.055], [7.758, 8.782, 6.028], [7.848, 8.247, 9.394], [4.003, 0.73, 5.252], [3.619, 10.328, 10.527], [3.086, 2.177, 2.231]], "Zr": [[0.185, 4.416, 3.038], [5.116, 2.722, 10.2], [3.056, 5.522, 1.788], [2.562, 3.398, 5.365], [2.639, 1.537, 7.879], [2.15, 8.598, 7.633], [3.897, 8.782, 2.59], [5.699, 0.068, 7.712], [8.274, 3.398, 0.333], [10.497, 2.967, 8.605], [7.738, 1.198, 4.893], [6.981, 6.111, 0.812], [2.547, 5.041, 8.449]]}}, "structure_relaxed_by_dft": {"cubic_cell_side_angstrom": 10.636, "positions_angstrom": {"Hf": [[0.705, 8.985, 1.356], [5.838, 6.772, 7.363], [0.299, 8.338, 4.452], [8.152, 0.218, 0.06]], "O": [[2.005, 3.468, 1.783], [0.736, 3.082, 4.529], [3.702, 10.25, 6.825], [3.607, 3.303, 9.035], [8.966, 4.398, 3.896], [5.035, 6.417, 1.173], [3.752, 10.544, 3.647], [6.209, 4.863, 7.28], [0.464, 7.77, 10.526], [6.573, 1.977, 3.484], [7.497, 10.23, 1.806], [0.959, 5.759, 1.6], [10.057, 3.013, 1.559], [1.365, 1.179, 2.633], [7.936, 8.003, 0.571], [1.251, 1.946, 9.8], [3.15, 5.649, 10.333], [6.804, 9.918, 9.374], [2.857, 7.639, 1.092], [2.373, 4.975, 3.881], [9.335, 7.726, 5.629], [4.685, 6.985, 5.635], [8.627, 3.767, 8.86], [5.781, 8.485, 3.282], [3.036, 5.11, 6.381], [3.822, 6.862, 3.36], [1.427, 10.435, 8.116], [2.035, 7.83, 5.615], [2.025, 10.358, 0.657], [6.947, 1.829, 0.351], [7.804, 9.595, 4.359], [7.123, 4.224, 1.921], [1.564, 3.329, 7.404], [9.302, 6.731, 9.242], [3.324, 8.833, 9.345], [7.428, 6.738, 2.805], [9.505, 5.302, 6.609], [3.842, 2.502, 3.918], [1.739, 8.745, 3.083], [10.1, 10.615, 0.998], [2.064, 1.282, 5.631], [9.461, 1.357, 3.931], [4.477, 3.687, 1.584], [5.816, 0.632, 5.74], [6.446, 4.347, 10.189], [9.014, 5.36, 0.685], [5.485, 4.899, 4.016], [4.064, 1.367, 0.875], [8.277, 10.347, 6.764], [9.759, 8.578, 2.744], [10.215, 1.484, 7.33], [6.293, 2.044, 8.393], [0.674, 4.694, 9.534], [0.088, 8.6, 7.366], [6.031, 8.842, 6.866], [9.241, 9.743, 9.211], [7.105, 6.76, 5.385], [4.768, 9.275, 0.79], [3.943, 6.728, 8.254], [3.987, 2.304, 6.541], [7.932, 7.552, 7.613], [9.428, 1.806, 10.154], [6.157, 7.182, 9.5], [1.229, 6.622, 7.94], [0.185, 10.156, 5.245], [4.235, 0.758, 9.07], [7.836, 2.682, 6.155], [10.614, 6.23, 4.147]], "Ti": [[5.844, 6.724, 3.991], [10.598, 6.031, 10.614], [10.08, 10.34, 7.645], [0.4, 1.577, 0.801], [0.535, 1.137, 4.343], [8.914, 5.821, 4.935], [4.126, 7.287, 10.231], [7.797, 8.729, 2.657], [9.967, 6.838, 7.549], [7.225, 3.433, 7.633], [5.823, 3.512, 2.937], [3.046, 6.409, 5.062], [7.73, 8.748, 6.005], [7.868, 8.237, 9.371], [3.992, 0.711, 5.262], [3.649, 10.338, 10.533], [3.091, 2.115, 2.27]], "Zr": [[0.202, 4.407, 3.049], [5.134, 2.749, 10.207], [3.073, 5.504, 1.797], [2.57, 3.387, 5.375], [2.626, 1.525, 7.882], [2.154, 8.58, 7.633], [3.881, 8.805, 2.592], [5.718, 0.067, 7.712], [8.286, 3.406, 0.347], [10.487, 2.964, 8.6], [7.711, 1.152, 4.839], [6.962, 6.11, 0.806], [2.555, 5.025, 8.456]]}}, "run_times": ["melt and quench on the learned potential PET-MAD-S 1.6 (with VASP's single points, to correct its pressure), 6 runs (99 to 102 atoms): 6,133 to 7,364 s each on 4 vCPUs (AMD EPYC, Intel Xeon).", "r²SCAN+rVV10 relaxation in VASP, 6 runs (99 to 102 atoms): 441 to 1,851 s each on 16 vCPUs (AMD EPYC).", "r²SCAN response to a field in VASP, 4 runs (99 to 102 atoms): 1,645 to 2,936 s each on 16 vCPUs (AMD EPYC).", "r²SCAN+rVV10 force constants in VASP, 4 runs (99 to 102 atoms): 589 to 984 s each on 16 vCPUs (AMD EPYC, Intel Xeon).", "r²SCAN+rVV10 elastic constants in VASP, 6 runs (99 to 102 atoms): 1,092 to 1,875 s each on 16 vCPUs (AMD EPYC).", "HSE06 levels in VASP, 4 runs (99 to 102 atoms): 344 to 406 s each on 16 vCPUs (AMD EPYC).", "r²SCAN optical spectrum in VASP, 4 runs (99 to 102 atoms): 847 to 1,215 s each on 16 vCPUs (AMD EPYC)."]}